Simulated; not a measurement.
{"formula": "CaAg4F7", "space_group": "P-1", "property": "relaxed structure and formation energy", "method": {"name": "r²SCAN", "program": "our DFT code", "known_error": "On oxides and halides in our tests, it missed measured formation enthalpies by 0.07 eV per atom and volumes by 1% on average. Its competing phases and elements may have used any of our builds. Put on one zero, their energies agreed within 0.13 meV per atom in nine of ten, but about one magnetic run in fifty ended in another state."}, "notes": ["The hull is built from a list of measured and predicted phases of these elements, in the same method. Most of those were relaxed by a learned potential and then loosely by DFT, which in a few left the potential's cell as it was.", "In our tests the cohesive energies of 22 transition metals missed by 0.4 eV per atom on average, and a compound carries its elements' errors in proportion.", "The states at the Fermi level are averaged over about 0.1 eV.", "A label such as Ag1 counts that element's sites, in the structure's order.", "The formation energy is relative to fcc Ag, fcc Ca and F₂ molecules.", "Our list of phases has no other structure of this formula, so none was compared.", "Without a U, r²SCAN can turn an insulating oxide or halide with moments into a metal.", "r²SCAN can give a metal moments that are too large, or that the real one lacks, and can choose the wrong order."], "caution": "Some of these results are doubtful; see the notes after them.", "values": {"formation_energy_eV_per_atom": -1.89, "energy_above_hull_meV_per_atom": 88, "cohesive_energy_eV_per_atom": 3.53, "band_gap_eV": 0.0, "states_at_fermi_level_per_eV_per_atom": 0.09, "unenhanced_sommerfeld_coefficient_mJ_per_K2_per_mol_of_atoms": 0.2, "density_g_per_cm3": 5.41, "volume_Å3_per_atom": 15.45, "magnetic_order": "antiferromagnetic", "kind_of_order_is_decided_in_this_method": false, "net_moment_μB_per_formula_unit": 0.0, "dimensions_of_bonding": 3, "is_polar": false, "nearest_neighbours_Å": {"Ag–F": 2.18, "Ca–F": 2.18}, "neighbours": {"Ag1": "6 F (4 at 2.18 to 2.26 and 2 at 2.72 to 2.73 Å) and 1 Ag at 3.00 Å [1 more F at 3.19 Å]", "Ag2": "5 F at 2.23 to 2.57 Å and 1 Ag at 2.87 Å", "Ca": "6 F (2 at 2.18, 2 at 2.24 and 2 at 2.25 Å) [CaF₆ octahedron]", "F1": "2 Ca at 2.18 Å (180° apart) and 2 Ag at 2.56 Å", "F2": "1 Ca at 2.25 Å and 4 Ag at 2.26 to 2.72 Å", "F3": "2 Ag at 2.23 and 2.26 Å and 1 Ca at 2.24 Å", "F4": "4 Ag (2 at 2.18 to 2.19 and 2 at 2.51 to 2.73 Å, the nearest two 176° apart)"}, "shortest_distances_of_other_pairs_Å": {"Ag–Ca": 3.33}, "lowest_mixture_of_other_formulas": [{"formula": "AgF", "space_group": "P6_3/mmc", "share_of_atoms": 0.5, "formation_energy_eV_per_atom": -1.159, "structure_is_from": "our own calculations"}, {"formula": "CaAgF4", "space_group": "I4/mcm", "share_of_atoms": 0.5, "formation_energy_eV_per_atom": -2.798, "structure_is_by_analogy": true}], "energy_above_that_mixture_meV_per_atom": 88}, "structure": {"cell": {"a": 4.37, "b": 6.077, "c": 7.272, "alpha": 76.88, "beta": 88.74, "gamma": 80.48}, "sites": [["Ag", "2i", 0.1136, 0.7252, 0.4722], ["Ag", "2i", 0.428, 0.3357, 0.164], ["Ca", "1a", 0, 0, 0], ["F", "1d", 0.5, 0, 0], ["F", "2i", 0.0603, 0.846, 0.7455], ["F", "2i", 0.0905, 0.6468, 0.1843], ["F", "2i", 0.3873, 0.2791, 0.516]], "relaxed_in": "r²SCAN", "before_relaxation": {"source": "a calculated one from the Alexandria database", "space_group": "P-1", "cell": {"a": 4.444, "b": 6.465, "c": 7.26, "alpha": 76.91, "beta": 85.06, "gamma": 79.22}, "sites": [["Ag", "2i", 0.1363, 0.7194, 0.4731], ["Ag", "2i", 0.4082, 0.3321, 0.1531], ["Ca", "1a", 0, 0, 0], ["F", "1d", 0.5, 0, 0], ["F", "2i", 0.0725, 0.8381, 0.748], ["F", "2i", 0.1268, 0.6614, 0.1763], ["F", "2i", 0.3645, 0.2916, 0.5117]]}}, "repeats": [{"of": "relaxation and ground state", "report": ["VASP relaxed CaAg₄F₇ again in r²SCAN, from our DFT code's structure but with its own starting spins, with VASP's own PAW files and energies of the elements. Our DFT code's values are in brackets.", "It has space group P-1, with a = 4.369 Å (4.370 Å), b = 6.084 Å (6.077 Å), c = 7.263 Å (7.272 Å), α = 76.90° (76.88°), β = 88.71° (88.74°), γ = 80.41° (80.48°), and no atom shifted by more than 0.010 Å within the cell.", "Formation energy: −1.901 eV per atom (−1.890).", "Volume: 15.45 Å³ per atom (15.45).", "Gap: 0.00 eV (0.00).", "Net moment: 1.00 μB per formula unit (0.00).", "Largest site moment: 0.30 μB (0.30).", "Magnetism: undecided, since the lowest states are too close to rank with confidence. One has opposed spins and no net moment, and the results here are for another, which is ferromagnetic, with a net moment of 1.00 μB per formula unit (μ₀M = 0.063 T). The pairs that F bridges at over 140° are Ag–F–Ag at 4.37 Å (175°). The moments within atomic spheres, whose radii are about 0.4 of each atom's shortest bond and so grow with it, are Ag1 0.30, F2 0.03, F3 0.04, F4 0.11 μB.", "This is the lowest state found from 11 collinear starts. On the structure relaxed from parallel spins, rougher runs with fewer k-points give the states these energies in meV per magnetic atom, by the share of Ag1–Ag1 pairs that are opposed: none at 3.01 Å and all at 6.93 Å, −8.5; parallel, 0; all at 3.01 Å and all at 6.93 Å, +0.7; no moments, +21. With the full k-points, and relaxed only where that promised a gain, the best other state lies within 0.1 meV per magnetic atom of it. The atoms that count as magnetic here are half of the Ag."], "run_times": {"this_calculation": ["The learned potential PET-OMat, finite-difference Hessian to precondition DFT's relaxation (12 atoms): 8 s on 4 vCPUs (AMD EPYC)."]}}], "notes_on_the_results": {"notes": ["DFT reaches this structure both by itself and after a learned potential has taken the relaxation's first steps. No distortion of lower symmetry was looked for, except any that an order of spins or orbitals brings, so the crystal may be unstable against one.", "Through its 6 F, Ag1 shares edges with 6 Ag and 1 Ca, and corners with 4 Ag (Ag–F–Ag 109 to 176°) and 1 Ca. Through its 5 F, Ag2 shares edges with 3 Ag and 2 Ca, and corners with 5 Ag (Ag–F–Ag 109 to 180°) and 1 Ca. Through its 6 F, Ca shares edges with 6 Ag, and corners with 4 Ag and 2 Ca (Ca–F–Ca 180°).", "The AgF in the mixture lies 20 meV per atom below a measured form, which is in space group Fm-3m (COD 9008598).", "The magnetic order is undecided, since the lowest states are too close to rank with confidence.", "Its Fermi level lies about 0.6 eV below a gap of about 1.0 eV, with 1 hole between them for every 12 atoms."]}, "run_times": {"relaxation_and_ground_state": ["The learned potential PET-MAD, first guess at the structure, which DFT may not use (12 atoms): 16 s on 4 vCPUs (AMD EPYC).", "Our DFT code, r²SCAN single point, 2 runs (12 atoms, 60 k-points, spin-polarised): 11 to 23 s each on 4 vCPUs (AMD EPYC).", "Our DFT code, r²SCAN single point, 11 runs: from 6 s (12 atoms, 160 k-points, light settings) to 62 s (12 atoms, 462 k-points, spin-polarised) on 16 vCPUs (AMD EPYC), summing to 3.6 min.", "Our DFT code, r²SCAN relaxation, 2 runs (12 atoms, spin-polarised): 16 s (90 k-points, 7 steps) and 37 s (216 k-points, 8 steps) on 16 vCPUs (AMD EPYC).", "Our DFT code, r²SCAN single point, 3 runs (24 atoms, 80 k-points, spin-polarised, light settings): 41 to 60 s each on 16 vCPUs (AMD EPYC), summing to 2.4 min.", "Our DFT code, r²SCAN single point with band energies (12 atoms, 462 k-points, bands at 634 k-points, spin-polarised): 77 s on 16 vCPUs (AMD EPYC).", "Together these used 2.2 vCPU-hours."]}}